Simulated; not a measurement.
{"formula": "Rb2TlCrBr6", "space_group": "P2_1/c", "property": "magnetic ordering temperature, exchange couplings and magnons", "method": {"name": "r²SCAN+U+rVV10 (U = 1 eV on Cr) fit to collinear orders' energies, with a classical Monte Carlo", "program": "The DFT code and UppASD 6.0.2", "known_error": "On oxides and fluorides with a U it was mostly too low, and came within a quarter of the measured ordering temperature for 7 of 9 in our first test but only 1 of 11 in a second, where it gave 0.1 to 2 times the measured one, and it was far too high for a ferromagnetic iodide."}, "notes": ["The couplings are from the energies of collinear orders, with the relaxed crystal held. 13 runs were made, in cells of up to 40 atoms. The k-meshes have 8 to 18 points.", "The Curie–Weiss temperature is much rougher than an ordering temperature, and can have the wrong sign where couplings compete.", "With the same couplings, quantum spins S would have mean-field and Curie–Weiss temperatures (S + 1)/S times as large as these classical ones.", "With a U the couplings and magnons may still be too strong. Classical spins order too low, which can hide that in the temperature.", "The values leave out spin–orbit coupling.", "The remaining notes are on the crystal's structure and ground state.", "In our tests on five chlorides and bromides, the gap in r²SCAN with a U was up to 1.5 eV too narrow.", "r²SCAN+U+rVV10 can choose the wrong magnetic order, or give one to a crystal that really has none."], "caution": "Some of these results are doubtful; see the notes after them.", "structure": {"cell": {"a": 7.507, "b": 8.051, "c": 13.411, "beta": 124.46}, "sites": [["Rb", "4e", 0.2829, 0.0763, 0.754], ["Tl", "2a", 0, 0, 0], ["Cr", "2d", 0.5, 0, 0.5], ["Br", "4e", 0.1987, 0.0111, 0.2779], ["Br", "4e", 0.2563, 0.6643, 0.0381], ["Br", "4e", 0.3737, 0.2294, 0.0374]], "relaxed_in": "r²SCAN+U+rVV10 (U = 1 eV on Cr)", "starting_structure": "a calculated one from the Alexandria database"}, "values": {"neel_temperature_K": null}, "ground_state": {"method": "r²SCAN+U+rVV10", "program": "dft", "energy_above_hull_meV_per_atom": 29, "magnetic_order": "antiferromagnetic"}, "notes_on_the_results": {"notes": ["The fit is too poor for any of the figures below to be given as a value. Such a misfit comes from couplings of more than two spins, from orbitals that are filled differently in different orders, or from longer couplings than could be fitted.", "They are fitted to E = −Σ J e·e over pairs of unit vectors, so a positive J favours parallel spins. There are 4 couplings, out to 8.1 Å, which take in those of longer bonds. Of the couplings, 3 are too small to tell from none, and taken as none. The fit misses the energies by 1.4 meV per spin, where those energies span 5.5 meV per spin. The spins are Cr 3.0 μB, by the orders' net moments.", "The chief couplings in meV, each with the first atom's number of such neighbours and how their spins lie: Cr–Cr −1.67 (2 at 7.51 Å, opposed).", "All of one atom's couplings add up to: Cr +3.34 meV. In such a sum each counts as positive where it favours this order. In the model, parallel spins lie 3.3 meV per spin above this order, with the structure held.", "In the model this order is stable against every small turn, so no spiral, canting or other order lies lower.", "In a classical Monte Carlo (UppASD) it orders at 0.34 K, against 13 K in mean field. Its couplings of over a twentieth of the strongest join the spins only into chains. The Monte Carlo's figure then rests on what little holds the order together, and on the shape of the sample that was simulated, so it isn't given as a value. Whether and where the real crystal orders would also depend on quantum fluctuations and on the anisotropy, which is left out. The Curie–Weiss temperature is −13 K for these classical spins.", "Magnons, by UppASD's linear spin-wave theory without anisotropy: their band is 2.2 meV wide, and long waves travel at 2.5 km/s in the fastest direction. The long waves' speed in the slowest direction couldn't be settled."]}, "run_times": {"this_property": ["r²SCAN+U+rVV10 single point, 13 runs (spin-polarised): from 16 s (20 atoms, 18 k-points) to 39 s (40 atoms, 8 k-points) on 16 vCPUs (Intel Xeon), summing to 5.4 min.", "UppASD, classical Heisenberg Monte Carlo temperature scan with the model's ground state and spin waves (4 spins and 4 couplings per cell, supercells of some thousands of spins): 18 s on 16 vCPUs (Intel Xeon).", "Together these used 91 vCPU-minutes."]}}